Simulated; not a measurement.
{"formula": "Ba2InGaO5", "space_group": "Imma", "property": "phonon spectrum", "method": {"name": "harmonic phonons by finite displacements in r²SCAN", "program": "The DFT code for the forces and phonopy 4.13 for the interpolation, with our own scripts for the force constants and sums", "known_error": "In our tests of r²SCAN on insulators without moments, the highest optical frequency at Γ, without any longitudinal shift, was typically 1.3% from the measured one (91 crystals) and the entropy at 298 K 1.2% (62), with nine in ten within about 6 and 4%, but one soft polar mode was 30% too low."}, "notes": ["The force constants are from frozen waves at 5 distinct wavevectors, on a superlattice that is at least 11 Å across.", "The LO–TO splitting is from Born charges and ε∞ found by perturbation theory with r²SCAN.", "The optical frequencies at Γ are without the shift of the longitudinal modes.", "The sums over the modes are given whether or not the crystal survives to each temperature, and leave out anharmonicity and thermal expansion.", "An instability between the calculated wavevectors could be missed, as could a weak one to a uniform strain.", "The Debye temperature is that of a Debye spectrum with the same mean frequency, and can lie far from the usual one, which rests on the sound waves.", "The dispersion's lines are in the reciprocal axes of the conventional cell, and run from Γ up to the wave that doubles the primitive cell. A point with * is interpolated, which is least sure for the lowest branches, and can make a real mode imaginary. At ζ = 0 the longitudinal modes have their shift for that direction.", "Wavevectors q are in the reciprocal axes of the conventional cell. After ≡ comes the shortest equivalent one.", "The remaining notes are on the crystal's structure and ground state.", "The gap of an oxide of Zn, Cd, In or tetravalent Sn in r²SCAN is often half the real one."], "structure": {"cell": {"a": 5.939, "b": 15.535, "c": 6.136}, "sites": [["Ba", "8h", 0, 0.1191, 0.5057], ["In", "4a", 0, 0, 0], ["Ga", "4e", 0, 0.25, 0.0651], ["O", "4c", 0.25, 0.25, 0.25], ["O", "8g", 0.25, 0.0113, 0.25], ["O", "8h", 0, 0.1459, 0.9296]], "relaxed_in": "r²SCAN", "starting_structure": "a calculated one from the Materials Project"}, "values": {"has_imaginary_modes": false, "highest_frequency_cm-1": 797, "optical_frequencies_at_gamma_cm-1": [54, 72, 87, 89, 91, 96, 103, 105, 111, 115, 122, 129, 131, 136, 141, 144, 150, 151, 153, 172, 187, 190, 224, 234, 238, 241, 241, 245, 245, 257, 265, 268, 270, 275, 280, 282, 303, 323, 340, 371, 374, 380, 537, 554, 591, 613, 658, 678, 680, 683, 791], "highest_longitudinal_frequency_at_gamma_cm-1": 797, "frequencies_at_zone_boundary_cm-1": {"q = (0, 0, 1) ≡ (0, 1, 0)": [45, 47, 55, 67, 76, 84, 86, 90, 91, 103, 107, 108, 117, 125, 126, 129, 130, 133, 139, 146, 151, 171, 191, 192, 194, 236, 236, 238, 239, 240, 241, 249, 253, 257, 260, 263, 284, 292, 293, 322, 338, 362, 371, 390, 405, 537, 555, 576, 650, 663, 678, 680, 718, 791], "q = (0, 1/2, 1/2)": [51, 55, 68, 69, 70, 72, 87, 91, 92, 103, 103, 106, 109, 111, 118, 125, 139, 148, 158, 160, 174, 177, 183, 184, 202, 206, 206, 224, 230, 230, 235, 247, 263, 266, 269, 272, 280, 285, 312, 313, 338, 380, 386, 403, 476, 476, 580, 599, 632, 676, 678, 680, 687, 797], "q = (1/2, 1/2, 0)": [63, 63, 73, 73, 85, 85, 96, 96, 102, 102, 109, 109, 125, 125, 137, 137, 145, 145, 173, 173, 183, 183, 191, 191, 198, 198, 222, 222, 233, 233, 242, 242, 250, 250, 276, 276, 301, 301, 320, 320, 346, 346, 381, 381, 490, 490, 578, 578, 633, 633, 680, 680, 768, 768], "q = (1/2, 0, 1/2)": [63, 67, 77, 82, 83, 83, 88, 94, 96, 102, 103, 115, 117, 123, 133, 134, 138, 149, 156, 163, 185, 194, 196, 197, 199, 212, 215, 224, 227, 234, 257, 257, 259, 263, 272, 274, 279, 285, 304, 304, 353, 373, 382, 402, 546, 547, 552, 555, 627, 650, 654, 677, 765, 766]}, "dispersion_cm-1": {"(ζ, 0, 0)": {"ζ = 0": [0, 0, 0, 54, 72, 87, 89, 91, 96, 105, 111, 115, 122, 125, 129, 131, 136, 141, 150, 151, 152, 153, 172, 187, 190, 224, 234, 241, 241, 245, 245, 257, 265, 268, 270, 275, 280, 282, 303, 323, 340, 369, 371, 374, 380, 554, 573, 591, 613, 659, 678, 683, 720, 791], "ζ = 1/2*": [61, 64, 71, 73, 84, 89, 91, 96, 102, 103, 106, 116, 123, 125, 130, 140, 148, 150, 172, 173, 179, 186, 191, 197, 198, 200, 205, 233, 234, 236, 237, 241, 247, 255, 274, 283, 290, 306, 320, 320, 340, 363, 363, 389, 489, 490, 578, 578, 624, 653, 662, 689, 767, 768], "ζ = 1": [45, 47, 55, 67, 76, 84, 86, 90, 91, 103, 107, 108, 117, 125, 126, 129, 130, 133, 139, 146, 151, 171, 191, 192, 194, 236, 236, 238, 239, 240, 241, 249, 253, 257, 260, 263, 284, 292, 293, 322, 338, 362, 371, 390, 405, 537, 555, 576, 650, 663, 678, 680, 718, 791]}, "(0, ζ, 0)": {"ζ = 0": [0, 0, 0, 54, 72, 87, 89, 91, 96, 103, 107, 111, 115, 125, 129, 131, 136, 141, 144, 150, 153, 172, 184, 187, 190, 224, 234, 238, 241, 241, 245, 246, 257, 265, 268, 270, 280, 282, 303, 323, 340, 361, 371, 380, 405, 537, 554, 591, 613, 678, 680, 683, 717, 791], "ζ = 1/2*": [28, 29, 53, 57, 73, 77, 86, 90, 93, 102, 107, 113, 120, 127, 130, 131, 132, 136, 138, 149, 150, 177, 182, 190, 191, 228, 235, 238, 241, 243, 244, 246, 257, 260, 264, 266, 281, 288, 298, 322, 339, 362, 371, 385, 405, 537, 555, 581, 630, 677, 678, 680, 717, 791], "ζ = 1": [45, 47, 55, 67, 76, 84, 86, 90, 91, 103, 107, 108, 117, 125, 126, 129, 130, 133, 139, 146, 151, 171, 191, 192, 194, 236, 236, 238, 239, 240, 241, 249, 253, 257, 260, 263, 284, 292, 293, 322, 338, 362, 371, 390, 405, 537, 555, 576, 650, 663, 678, 680, 718, 791]}, "(0, 0, ζ)": {"ζ = 0": [0, 0, 0, 54, 72, 87, 89, 93, 96, 103, 105, 111, 115, 122, 129, 132, 138, 141, 144, 150, 151, 169, 172, 187, 190, 224, 234, 238, 241, 241, 245, 245, 265, 268, 270, 271, 275, 282, 295, 323, 340, 371, 374, 380, 393, 537, 584, 591, 658, 659, 678, 680, 683, 797], "ζ = 1/2*": [51, 55, 67, 69, 70, 71, 86, 92, 95, 96, 105, 107, 110, 112, 121, 126, 132, 156, 156, 162, 168, 180, 187, 189, 200, 200, 205, 224, 225, 232, 241, 254, 254, 260, 273, 275, 279, 285, 312, 313, 339, 373, 392, 402, 476, 476, 585, 589, 651, 653, 680, 684, 688, 796], "ζ = 1": [45, 47, 55, 67, 76, 84, 86, 90, 91, 103, 107, 108, 117, 125, 126, 129, 130, 133, 139, 146, 151, 171, 191, 192, 194, 236, 236, 238, 239, 240, 241, 249, 253, 257, 260, 263, 284, 292, 293, 322, 338, 362, 371, 390, 405, 537, 555, 576, 650, 663, 678, 680, 718, 791]}}, "density_of_states": {"bin_width_cm-1": 40, "percent_of_modes": [0, 8, 16, 12, 9, 10, 13, 6, 3, 5, 1, 1, 1, 2, 3, 2, 4, 2, 1, 2]}, "mean_frequency_cm-1": 272, "mean_frequency_by_element_cm-1": {"Ba": 105, "In": 174, "Ga": 257, "O": 362}, "debye_temperature_of_the_mean_frequency_K": 522, "widest_gap_cm-1": 14, "branch_groups": [{"branches": 48, "range_cm-1": [0, 599], "kinetic_energy_percent": {"O": 51, "Ba": 25, "In": 12, "Ga": 11}}, {"branches": 6, "range_cm-1": [613, 797], "kinetic_energy_percent": {"O": 91}}], "zero_point_energy_meV_per_atom": 50.6, "vibrational_free_energy_meV_per_atom": {"50 K": 50, "100 K": 47, "200 K": 33, "298 K": 10, "600 K": -100, "1000 K": -303}, "vibrational_entropy_J_per_K_mol_atoms": {"50 K": 2.5, "100 K": 8.3, "200 K": 18.7, "298 K": 26.6, "600 K": 42.3, "1000 K": 54.7}, "isochoric_heat_capacity_J_per_K_mol_atoms": {"50 K": 5.2, "100 K": 11.7, "200 K": 18.2, "298 K": 21.0, "600 K": 23.7, "1000 K": 24.5}, "isochoric_specific_heat_at_298_K_J_per_g_K": 0.35, "mean_on_site_force_constant_N_per_m": {"Ba": 106, "In": 255, "Ga": 371, "O": 160}, "rms_displacement_along_one_axis_at_298_K_Å": {"Ba": 0.085, "In": 0.07, "Ga": 0.068, "O": 0.106}, "rms_displacement_along_one_axis_at_0_K_Å": {"Ba": 0.037, "In": 0.033, "Ga": 0.036, "O": 0.064}, "rms_displacement_by_axis_at_298_K_Å": {"Ba": {"a": 0.09, "b": 0.08, "c": 0.084}, "In": {"a": 0.06, "b": 0.085, "c": 0.06}, "Ga": {"a": 0.067, "b": 0.067, "c": 0.07}, "O": {"a": 0.112, "b": 0.1, "c": 0.104}}}, "ground_state": {"method": "r²SCAN", "program": "dft", "energy_above_hull_meV_per_atom": 0, "magnetic_order": "none"}, "notes_on_the_results": {"notes": ["The zone's boundary is listed only where a wave doubles the cell. The softest mode there has 69% of its kinetic energy on Ba and 24% on In, and moves the atoms mostly along a. Ba moves furthest.", "The remaining notes are on the crystal's structure and ground state.", "The crystal's relaxation began in space group Ima2 with 18 atoms in the primitive cell, and ended within 0.03 Å of the higher symmetry of space group Imma."]}, "run_times": {"this_property": ["r²SCAN single point (18 atoms, 120 k-points): 33 s on 4 vCPUs (AMD EPYC).", "r²SCAN single point, 80 runs: from 15 s (18 atoms, 120 k-points) to 47 s (36 atoms, 60 k-points) on 16 vCPUs (AMD EPYC), summing to 41 min.", "r²SCAN DFPT permittivity and Born charges with their ground state (18 atoms, 64 k-points, further k-points of its own for the field's response): 46 s on 16 vCPUs (Intel Xeon).", "phonopy, phonon spectrum and thermal properties from given force constants (18 atoms): 6 s on 4 vCPUs (AMD EPYC).", "phonopy, phonon density of states from given force constants (18 atoms): 3 s on 4 vCPUs (AMD EPYC).", "phonopy, phonon dispersion from given force constants (18 atoms): 2 s on 4 vCPUs (AMD EPYC).", "Together these used 11 vCPU-hours."]}}